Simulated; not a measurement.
{"formula": "Ag3CuIn4Te8", "space_group": "P-4", "property": "effective masses", "method": {"name": "r²SCAN+rVV10 without spin–orbit coupling or phonons, as the bare bands' conductivity masses, averaged over each edge's carriers at 300 K", "program": "The DFT code and BoltzTraP2 26.3.1", "known_error": "In our tests against HSE06 with spin–orbit coupling, r²SCAN's mean masses were 8% off for the electrons of 12 semiconductors and 13% off for the holes of nine, which were mostly too light."}, "notes": ["A carrier's mass is the harmonic mean over directions.", "The distance to the next band is the least at one k-point, among the states within 0.1 eV of the edge.", "A density-of-states mass gives the effective density of states at 300 K, and can lie under the conductivity mass where a band isn't parabolic.", "Spin–orbit coupling on its heavy atoms can change the masses markedly.", "The calculated cell is nearly 2 copies of a smaller one. That folds the bands, so the next band can be the same one, brought from another wavevector.", "The remaining notes are on the crystal's structure and ground state.", "The ground state's two gaps alone don't show whether spin–orbit coupling has inverted the bands.", "r²SCAN+rVV10 puts Cu's and Ag's filled d levels too high, so such a compound's gap is typically 0.6 to 1.1 eV too narrow, and can close.", "With spin–orbit coupling a gap in r²SCAN+rVV10 is usually too narrow, unless the bands are inverted, so it needn't be nearer the real one than the gap without."], "structure": {"cell": {"a": 6.39, "c": 12.734}, "sites": [["Ag", "1a", 0, 0, 0], ["Ag", "2g", 0, 0.5, 0.2578], ["Cu", "1d", 0.5, 0.5, 0.5], ["In", "1b", 0, 0, 0.5], ["In", "1c", 0.5, 0.5, 0], ["In", "2g", 0, 0.5, 0.7464], ["Te", "4h", 0.2424, 0.2506, 0.1276], ["Te", "4h", 0.2641, 0.7336, 0.3834]], "relaxed_in": "r²SCAN+rVV10", "starting_structure": "a calculated one from the Materials Project"}, "values": {"electron_mass_mₑ": 0.07, "electron_masses_by_direction_mₑ": {"in the ab plane": 0.07, "along c": 0.071}, "electron_density_of_states_mass_mₑ": 0.063, "effective_density_of_conduction_states_at_300_K_per_cm3": 3.9e+17, "distance_to_the_next_conduction_band_eV": 0.95, "hole_mass_mₑ": 0.55, "hole_masses_by_direction_mₑ": {"in the ab plane": 0.54, "along c": 0.55}, "hole_density_of_states_mass_mₑ": 0.98, "effective_density_of_valence_states_at_300_K_per_cm3": 2.4e+19, "distance_to_the_next_valence_band_eV": 0.0}, "ground_state": {"method": "r²SCAN+rVV10", "program": "dft", "energy_above_hull_meV_per_atom": 5, "magnetic_order": "none"}, "run_times": {"this_property": ["r²SCAN+rVV10 single point with band energies, 6 runs (16 atoms, 64 k-points): from 23 s (bands at 21 k-points) to 95 s (bands at 320 k-points) on 16 vCPUs (AMD EPYC), summing to 6.5 min.", "BoltzTraP2, band interpolation and Boltzmann transport (16 atoms, 4 bands, 632 irreducible k-points): 8 s on 4 vCPUs (AMD EPYC).", "Together these used 1.7 vCPU-hours."]}}